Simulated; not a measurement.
{"reaction": "Ca(NEt2)2 → Ca(NHEt)(NEt2) + C2H4", "what": "Loss of an alkene from NEt2 in bis(diethylamido)calcium, in the gas", "ligands": {"NEt2": "diethylamido", "NHEt": "ethylamido"}, "about": "Each species is calculated as one uncharged molecule in vacuum, in its lowest form found, whatever its form in a real solid, liquid or vapour. Molecules are chosen to fill series, and some have never been made.", "series": ["Loss of an alkene from NEt2 in M(NEt2)2, in the gas", "Loss of an alkene from X in CaX2, in the gas"], "method": {"program": "The DFT code, in Gaussian basis sets, with all electrons and scalar relativity (X2C).", "structures": "Shapes, conformers and spins were searched with the learned potential OrbMol-v2. The lowest few of each spin were then relaxed in PBE0-D3(BJ), which also gave the harmonic vibrations. That used x2c-TZVPPall on C and H, and the energies' basis on other atoms.", "energies": "Single points on those structures, each with a search for lower electronic states, in x2c-TZVPPall (quadruple zeta from K on) with added diffuse functions, and with no counterpoise correction. Open shells are unrestricted, and so is a singlet where that lowers it. Each species has the spin that is lowest in ωB97M-V, which is the main method. ωB97M(2) is a double hybrid.", "CCSD(T)": "On restricted Hartree–Fock orbitals, in x2c-TZVPPall, plus MP2's change on going to x2c-QZVPPall with added diffuse functions. Hf to Hg instead have cc-pwCVTZ-PP and cc-pwCVQZ-PP, with core potentials. The valence is correlated, with any shells just under it, and the rest is frozen. It isn't extrapolated to a complete basis.", "thermal_terms": "An ideal gas at 1 bar, of rigid rotors with PBE0-D3(BJ)'s unscaled harmonic vibrations. The entropy of modes under about 100 cm⁻¹ is damped by Grimme's formula. Only one conformer counts, so entropies and free energies of floppy molecules are rough. All the methods share these terms, and the spin–orbit shift.", "charges_and_bond_orders": "Intrinsic charges and spin populations come from the DFT code's own form of intrinsic atomic orbitals, and bond orders are Wiberg–Mayer indices in similar orbitals.", "spin_orbit_coupling": "Only degenerate radicals' first-order lowering is counted, from their PBE0 orbitals, or for a free atom from the DFT code's built-in PBE atom."}, "check_against_measurements": "This kind of step is unchecked, as the check had no such case. On 16 measured enthalpies of reductive elimination (of H2, CH4, SiH4 or a halogen, mostly from groups 13 and 14), ωB97M-V is off by a mean of 11 kJ/mol (3.7%), and passes the marks that were set beforehand.", "check_of_the_search": "Of 139 random reactions that were searched again, with 2.5 times the effort and other random starts, 0 of 263 species and 2 of 32 saddles came out over 4 kJ/mol lower. The largest fall in a barrier was 41 kJ/mol (13%). The reaction enthalpies moved by a mean of 0.1 kJ/mol (0.04%). That leaves out 1 whose repeat hadn't ended.", "products_less_reactants": {"enthalpy_at_298_K_kJ_per_mol": {"ωB97M-V": 84.7, "PBE0-D3(BJ)": 99.7, "r²SCAN-D4": 90.5, "ωB97M(2)": 87.9, "CCSD(T)": 84.5}, "agreement": "The 5 values agree on its sign. They span 15 kJ/mol, or 18% of ωB97M-V's.", "its_parts_kJ_per_mol": {"ωB97M-V electronic energy": 94.1, "spin–orbit shift": 0.0, "PBE0-D3(BJ) zero-point energy": -13.0, "heating to 298 K": 3.6}, "PBE0-D3(BJ)_entropy_at_298_K_J_per_mol_K": 170, "ωB97M-V_Gibbs_energy_at_1_bar_kJ_per_mol": {"298 K": 34, "500 K": -1, "700 K": -36}, "D3(BJ)_dispersion's_part_of_PBE0's_value_kJ_per_mol": 12.8}, "barrier": {"path": "One step, in the reactant's spin, in which a hydrogen moves from the alkyl group's second carbon to the ligand's donor atom, whose bond to that group breaks. No other mechanism was searched, and one may be faster.", "no_result": "In 32 tries the learned potential OrbMol-v2 found no saddle point that joins these reactants and products. That doesn't show that there is none."}, "species": [{"species": "Ca(NEt2)2", "name": "bis(diethylamido)calcium", "formula": "C8H20CaN2", "spin": "singlet", "starts_relaxed": {"by the learned potential": 68, "by DFT, until clearly higher": 3}, "in_PBE0-D3(BJ)": {"bonds_to_the_centre": [{"ligand": "NEt2", "count": 2, "distances_Å": {"Ca–N": 2.188}, "bond_order": 0.36, "relaxed_force_constant_N_per_m": 160, "ligand's_intrinsic_charge_e": -0.91}], "angles_degrees": {"N–Ca–N": [150]}, "centre's_charge_e": {"intrinsic": 1.81, "Bader": 1.56}, "dipole_moment_D": 3.28, "highest_filled_level_eV": -4.79, "orbital_gap_eV": 3.83, "zero_point_energy_kJ_per_mol": 716.5, "entropy_at_298_K_J_per_mol_K": 531, "strongest_harmonic_infrared_bands_[cm⁻¹,km/mol]": [[1191, 186], [1223, 195], [2887, 400], [2898, 679], [3026, 162]], "atoms_Å": "Ca 0.000 0.000 0.000; C -0.971 2.097 1.767; C 0.463 2.567 1.567; N 1.200 1.686 0.710; C 2.544 2.147 0.533; C 3.336 1.225 -0.371; H -1.535 2.765 2.418; H -1.525 2.068 0.816; H -1.012 1.106 2.243; H 0.927 2.662 2.568; H 0.425 3.601 1.171; H 2.570 3.168 0.105; H 3.073 2.233 1.502; H 2.881 1.168 -1.364; H 3.375 0.213 0.044; H 4.364 1.569 -0.499; C -2.071 -2.024 0.294; C -1.370 -2.546 -0.952; N -0.270 -1.713 -1.336; C 0.381 -2.225 -2.504; C 1.552 -1.357 -2.917; H -2.909 -2.656 0.589; H -1.393 -1.999 1.161; H -2.494 -1.021 0.133; H -2.129 -2.632 -1.754; H -1.053 -3.587 -0.747; H -0.321 -2.303 -3.357; H 0.747 -3.258 -2.344; H 1.221 -0.335 -3.131; H 2.042 -1.739 -3.814; H 2.302 -1.311 -2.123"}}, {"species": "Ca(NHEt)(NEt2)", "name": "(diethylamido)(ethylamido)calcium", "formula": "C6H16CaN2", "spin": "singlet", "starts_relaxed": {"by the learned potential": 48, "by DFT, until clearly higher": 3}, "in_PBE0-D3(BJ)": {"bonds_to_the_centre": [{"ligand": "NHEt", "count": 1, "distances_Å": {"Ca–N": 2.169}, "bond_order": 0.4, "relaxed_force_constant_N_per_m": 168, "ligand's_intrinsic_charge_e": -0.91}, {"ligand": "NEt2", "count": 1, "distances_Å": {"Ca–N": 2.181}, "bond_order": 0.37, "relaxed_force_constant_N_per_m": 161, "ligand's_intrinsic_charge_e": -0.91}], "angles_degrees": {"N–Ca–N": [141]}, "centre's_charge_e": {"intrinsic": 1.81, "Bader": 1.56}, "dipole_moment_D": 3.37, "highest_filled_level_eV": -4.81, "orbital_gap_eV": 3.81, "zero_point_energy_kJ_per_mol": 569.3, "entropy_at_298_K_J_per_mol_K": 482, "strongest_harmonic_infrared_bands_[cm⁻¹,km/mol]": [[2887, 201], [2900, 352], [2927, 187], [2970, 168], [3026, 143]], "atoms_Å": "Ca 0.000 0.000 0.000; C 1.897 -0.616 -2.221; C 2.846 -0.649 -1.031; N 2.128 -0.371 0.188; H 1.431 0.375 -2.332; H 1.110 -1.379 -2.123; H 2.403 -0.821 -3.166; H 3.335 -1.638 -1.033; H 3.651 0.077 -1.238; H 2.768 -0.398 0.971; C -0.623 0.456 3.382; C -1.931 0.627 2.632; N -1.749 0.450 1.224; C -2.977 0.609 0.507; C -2.777 0.421 -0.990; H -0.209 -0.544 3.219; H 0.116 1.190 3.046; H -0.753 0.588 4.458; H -2.345 1.627 2.867; H -2.669 -0.090 3.041; H -3.751 -0.111 0.838; H -3.429 1.607 0.665; H -3.706 0.535 -1.549; H -2.404 -0.588 -1.221; H -2.081 1.168 -1.398"}}, {"species": "C2H4", "name": "ethylene", "formula": "C2H4", "smiles": "C=C", "spin": "singlet"}], "run_times": ["search over shapes, conformers and spins, with the learned potential OrbMol-v2, 3 runs (6 to 31 atoms): 14 to 351 s each on 4 vCPUs (AMD EPYC).", "PBE0-D3(BJ) relaxations and vibrations, in the DFT code (31 atoms): 309 s on 16 vCPUs (AMD EPYC).", "single points in four functionals, with PBE0's charges and bond orders, in the DFT code (31 atoms): 158 s on 16 vCPUs (AMD EPYC).", "PBE0-D3(BJ) relaxations and vibrations, in the DFT code (25 atoms): 396 s on 8 vCPUs (AMD EPYC).", "single points in four functionals, with PBE0's charges and bond orders, in the DFT code (25 atoms): 172 s on 8 vCPUs (AMD EPYC).", "PBE0-D3(BJ) relaxations and vibrations, in the DFT code (6 atoms): 10 s on 4 vCPUs (AMD EPYC).", "single points in four functionals, with PBE0's charges and bond orders, in the DFT code (6 atoms): 17 s on 4 vCPUs (AMD EPYC).", "CCSD(T) in a triple-zeta basis, and MP2 in a quadruple-zeta one, in the DFT code, 2 runs (25 to 31 atoms): 20 to 44 s each on one H200.", "CCSD(T) in a triple-zeta basis, and MP2 in a quadruple-zeta one, in the DFT code (6 atoms): 5 s on 4 vCPUs (AMD EPYC).", "search for the saddle point, with the learned potential OrbMol-v2 (31 atoms): 374 s on 4 vCPUs (Intel Xeon)."]}